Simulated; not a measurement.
{"formula": "Bi3InS6", "space_group": "Cmc2_1", "property": "surface energy and band edges", "of": {"face": "(0 1 0)", "termination": "2 S, with S at 0.09 Å and 3 Bi at 0.98 Å beneath it as cut"}, "method": {"name": "r²SCAN+rVV10 on a slab, with HSE06 for the band edges that are marked so", "program": "dft", "known_error": "In our tests on ten faces, ionisation energies were on average 0.4 eV off in HSE06 and 0.8 in r²SCAN, and up to 1.1 and 1.7 too low (MgO), and seven faces' affinities 0.3 and 0.4 eV off on average, and up to 0.9 and 1.2; the surface energy is untested."}, "notes": ["The band edges are the crystal's own, and leave out the face's states in the gap.", "The slab is bare and stoichiometric. A learned potential (PET-OMat) chose its cut and starting positions, from which r²SCAN+rVV10 relaxed it, with its middle held. A reconstruction may have been missed.", "The remaining notes are on the crystal's structure and ground state.", "Without spin–orbit coupling, the gap in r²SCAN+rVV10 of a compound of Pb, Bi or Po can be far wider than the real one, as it is in PbTe and Bi₂Te₃.", "With spin–orbit coupling a gap in r²SCAN+rVV10 is usually too narrow, so it needn't be nearer the real one than the gap without."], "caution": "Some of these results are doubtful; see the notes after them.", "structure": {"cell": {"a": 11.064, "b": 13.673, "c": 6.662}, "sites": [["Bi", "4a", 0, 0.0997, 0], ["Bi", "8b", 0.1879, 0.3968, 0.0693], ["In", "4a", 0, 0.3024, 0.6058], ["S", "4a", 0, 0.2775, 0.2459], ["S", "4a", 0, 0.4632, 0.7747], ["S", "8b", 0.1617, 0.03, 0.2828], ["S", "8b", 0.1707, 0.2299, 0.7981]], "relaxed_in": "r²SCAN+rVV10", "starting_structure": "a calculated one from the Alexandria database", "slab": {"atoms": 60, "thickness_A": 20.5, "surface_cell": {"a": 6.66, "b": 11.06, "gamma": 90.0}}}, "values": {"surface_energy_J_per_m2": 0.52, "ionisation_energy_eV": 6.38, "electron_affinity_eV": 4.65, "ionisation_energy_hse06_eV": 6.63, "electron_affinity_hse06_eV": 4.5, "gap_at_face_eV": 1.51, "filled_surface_states_above_valence_top_eV": 0.22, "tensile_surface_stress_averaged_over_directions_N_per_m": -0.7, "outer_atoms_move_out_from_slab_middle_A": {"S": 0.22}}, "ground_state": {"method": "r²SCAN+rVV10", "program": "dft", "energy_above_hull_meV_per_atom": 61, "magnetic_order": "none"}, "notes_on_the_results": {"notes": ["The surface stress isn't converged with thickness: a thinner slab gives -0.5 N/m.", "The cut breaks 10.9 Bi–S (2.85 to 2.90 Å) bonds per nm², besides 5.4 Bi–S (3.14 Å) contacts, for the two new faces together.", "The values leave out spin–orbit coupling, which takes the crystal's gap from 1.73 to 1.17 eV, and can move both band edges."]}, "run_times": {"this_property": ["The learned potential PET-OMat, first guess at the structure, which DFT may not use (20 atoms): 7 s on 4 vCPUs (AMD EPYC).", "The learned potential PET-OMat, screening and relaxations of candidate slabs, 3 runs (at most 128 atoms): from 96 s (1 face) to 7.2 min (13 faces) on 16 vCPUs, summing to 10 min.", "r²SCAN+rVV10 relaxation in a fixed cell, 10 runs (cell with vacuum): from 24 s (40 atoms, 6 k-points, 5 steps) to 2.5 min (100 atoms, 3 k-points, 12 steps) on 16 vCPUs, summing to 9.4 min.", "r²SCAN+rVV10 single point, 13 runs (cell with vacuum): from 9 s (40 atoms, 4 k-points) to 91 s (100 atoms, 8 k-points) on 16 vCPUs, summing to 8.0 min.", "r²SCAN+rVV10 single point, 4 runs: from 20 s (20 atoms, 36 k-points) to 37 s (20 atoms, 48 k-points) on 4 vCPUs, summing to 1.9 min.", "r²SCAN+rVV10 single point with band energies, 5 runs (cell with vacuum): from 68 s (60 atoms, 8 k-points, bands at 14 k-points) to 3.5 min (100 atoms, 8 k-points, bands at 14 k-points) on 16 vCPUs, summing to 11 min.", "r²SCAN+rVV10 single point with band energies (20 atoms, 16 k-points, bands at 1 k-point): 14 s on 4 vCPUs (AMD EPYC).", "HSE06 single point with band energies (20 atoms, 16 k-points, bands at 5 k-points): 67 s on 16 vCPUs (AMD EPYC).", "HSE06 single point, 4 runs (cell with vacuum): from 53 s (40 atoms, 4 k-points) to 81 s (60 atoms, 2 k-points) on 16 vCPUs (AMD EPYC), summing to 4.4 min.", "Together these used 12 vCPU-hours.", "These runs were for 5 cuts of its faces together."]}}